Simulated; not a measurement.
{"formula": "CaCO3", "space_group": "R-3c", "property": "the elastic constants, and the bulk, shear and Young's moduli", "method": {"name": "small strains, starting from the crystal as relaxed in optB86b-vdW", "program": "VASP 6.6.1", "run_in": "optB86b-vdW", "as_run": ["VASP strained the relaxed crystal, in optB86b-vdW."], "by_quantity": ["bulk modulus: optB86b-vdW, Hill's mean"], "in_general": "The cell is strained slightly along each independent direction, its atoms are relaxed, and the elastic constants are read from the stresses, in the ground state's own method and magnetic order. The moduli are Hill's means for a dense polycrystal at 0 K. They say how a perfect crystal gives at first, and nothing of when it yields or breaks. Our DFT code, VASP or ABINIT gives the forces and stresses, and our own scripts fit the constants to them. Outside our DFT code they also relax the atoms, and they correct VASP's stress for its cutoff."}, "notes": ["VASP strained the relaxed crystal, in optB86b-vdW."], "caution": "Some of these results are doubtful; see the notes after them.", "values": {"bulk_modulus_in_GPa": 81, "shear_modulus_in_GPa": 33, "Young's_modulus_in_GPa": 87}, "structure": {"cell": {"a": 5.014, "c": 16.866}, "sites": [["Ca", "6b", 0, 0, 0], ["C", "6a", 0, 0, 0.25], ["O", "18e", 0.2584, 0, 0.25]], "relaxed_in": "optB86b-vdW", "starting_structure": "a measured one from the Crystallography Open Database"}, "notes_on_the_results": {"notes": ["Elastic constants in GPa (atoms relaxed under strains of about 1%, x along a and y in the plane of a and b): C₁₁ = 158, C₁₂ = 64.2, C₁₃ = 59.5, C₃₃ = 86.8, C₄₄ = 35.1, C₁₄ = 21.2.", "A polycrystal, by Hill's mean: bulk modulus 81.4 GPa, shear modulus 33.0 GPa, Young's modulus 87.3 GPa, Poisson's ratio 0.32. The crystal is so anisotropic that the mean is only a rough guide, since Reuss's and Voigt's bounds put the shear modulus between 28.0 and 38.1 GPa."]}, "run_times": {"this_calculation": ["The learned potential PET-OMat, finite-difference Hessian to precondition DFT's relaxation, 5 runs (10 atoms): 9 to 11 s each on 4 vCPUs, summing to 51 s.", "VASP, optB86b-vdW relaxation in a fixed cell for the elastic constants, 5 runs (10 atoms, 196 k-points): from 72 s (2 steps) to 3.2 min (4 steps) on 16 vCPUs (AMD EPYC), summing to 12 min.", "Together these used 3.3 vCPU-hours."]}}